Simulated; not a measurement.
{"formula": "Zn2SnO4", "space_group": "Imma", "property": "point defect", "of": {"defect": "interstitial O"}, "method": {"name": "HSE06 supercell at one k-point, with the atoms held where r²SCAN left them after a search in PBEsol, and corrected for its size", "program": "VASP 6.6.1, with our DFT code for the band gap and the permittivities, and pydefect 0.10.1 for the correction", "known_error": "This sort of defect wasn't checked systematically, but donors' levels deeper than 0.1 eV were 0.3 eV from measured ones on average, and anion vacancies' 0.5 eV."}, "notes": ["Charges from +2 to −2 were calculated, in a supercell of 84 atoms whose images lie 10.5 Å apart. There, at one mean-value k-point, away from Γ, VASP relaxed 15 defect structures with PBEsol, and then, with r²SCAN, the best at each charge that the defect held. A relaxation stops, often at its first step in the second functional, once it is predicted to gain under 4 meV more in the first or 8 meV in the second, and that gain is counted. One that runs out of steps may have up to 50 meV left. The size correction (after Kumagai and Oba) uses a static permittivity of 10.7 to 11.2 by axis.", "VASP then ran HSE06 on four of the defect's structures and on the perfect cell, with the atoms held. Those are the states that were stable in r²SCAN or might become so, and the hybrid hasn't tested any other charge. The valence-band top is the perfect cell's highest level, moved by r²SCAN's step from its k-point to the true top, and the gap of 2.8 eV is HSE06's by our DFT code. These values leave out spin–orbit coupling, which hardly changes the ground state's gap.", "Each charge's spin was chosen in PBEsol, at a k-point that splits degenerate levels, so a higher one may be the true one. Only its likeliest places were calculated, so a lower one may have been missed. Only the nearest neighbours are listed, so longer bonds may be left out.", "The remaining notes are on the crystal's structure and ground state.", "The gap of an oxide of Zn, Cd, In or tetravalent Sn in r²SCAN is often half the real one."], "caution": "Some of these results are doubtful; see the notes after them.", "values": {"host_band_gap_eV": 2.82, "stable_charges": [1, 0], "transition_levels": [{"charges": "+1/0", "above_valence_band_eV": 0.89, "below_conduction_band_eV": 1.92}]}, "structure": {"cell": {"a": 5.996, "b": 6.236, "c": 8.672}, "sites": [["Zn", "4c", 0.25, 0.25, 0.25], ["Zn", "4e", 0, 0.25, 0.641], ["Sn", "4a", 0, 0, 0], ["O", "8h", 0, 0.0168, 0.2348], ["O", "8i", 0.2332, 0.25, 0.0008]], "relaxed_in": "r²SCAN", "starting_structure": "a calculated one from the Materials Project"}, "ground_state": {"method": "r²SCAN", "program": "our DFT code", "energy_above_hull_meV_per_atom": 19, "magnetic_order": "none"}, "notes_on_the_results": {"notes": ["As the Fermi level rises through the gap, the defect's charge goes from +1 to 0. (+1/0) lies 0.89 eV above the valence-band top and 1.92 eV below the conduction-band bottom. No negative state was found to be stable in the gap (though the crossing (0/−1) lies only 0.34 eV inside the conduction band).", "Counting from the valence-band top, the study from r²SCAN's energies, in the same gap, has (+1/0) at 1.11 eV.", "At a charge of 0, it has 1 O at 1.47 Å, and one O atom has moved 0.8 Å away from it. At a charge of +1, with one unpaired electron and 79% of the atoms' spin on two O, it has 1 O at 1.37 Å, and one O atom has moved 0.8 Å away from it.", "At a charge of +1, HSE06 leaves a force of 2.1 eV/Å, net of any in the perfect cell, on an atom, so that state might gain up to some tenths of an eV by relaxing.", "HSE06 often makes so wide a gap too narrow, by a few tenths of an eV or, in the widest, by over 2 eV, so levels may lie further from one edge or both than is given, and one just inside the true gap may be missed.", "The remaining notes are on the crystal's structure and ground state.", "Learned potentials relaxed some other structures of this formula and put them higher, and DFT didn't calculate them, so one may still be lower."]}, "run_times": {"this_property": ["Our DFT code, r²SCAN single point (14 atoms, 4×4×4 k-mesh): 7 s on 4 vCPUs (AMD EPYC).", "Our DFT code, HSE06 single point (14 atoms, 4×4×4 k-mesh): 36 s on 16 vCPUs (AMD EPYC).", "Our DFT code, r²SCAN single point with band energies (14 atoms, 5×5×5 k-mesh, bands at 4 k-points): 9 s on 4 vCPUs (AMD EPYC).", "Our DFT code, r²SCAN DFPT Γ-point phonons, permittivity and Born charges with their ground state (14 atoms, 5×5×5 k-mesh, further k-points of its own for the field's response): 59 s on 16 vCPUs (AMD EPYC).", "pydefect, finite-size charge corrections, 17 runs: 2 s each on 4 vCPUs (AMD EPYC), summing to 34 s.", "Its runs, timed or not, include those on the perfect crystal, and the semilocal search for the defect's structures."]}}